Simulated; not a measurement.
{"subject": "A step of wet etching: the Zr–O bond of ZrF₃–OSi(OH)₃, attacked in water by OH⁻, with 3 further water molecules", "context": "The cluster is a free molecule that stands for one site of a silicate of Zr, with no lattice to hold it. A metal starts with at most four neighbours here, fewer than it has in many solids, and so may react far more easily than its film. Its levels include its uptake of water, which is taken to be fast, so they aren't like for like with a nonmetal's. It can take up only the case's own few waters, which it shares with any second metal, so it may still have too few. The etchant is met in TMAH, KOH and ammonia baths. Clusters and etchants are crossed systematically, so this needn't be a workable etch, and one step's rate isn't a film's etch rate.", "cluster_smiles": "O[Si](O)(O)[O:2][Zr:1]([F])([F])[F]", "etchant_smiles": "[OH-:3]", "numbered_atoms": "1 is the centre, 2 leaves it, and 3 or an atom like it attacks. Protons on N, O, S and halogens are free to move, so the names are of the starting forms.", "total_charge": -1, "method": {"search": "A learned potential (OrbMol-v2), with a correction for the solvent that we fitted to DFT, searched at random for the complexes, intermediates and saddles, with protons passing directly or by way of the other molecules. It kept only paths on which the named etchant breaks the named bond, though a water may bind the centre too, and which leave the cluster's other bonds whole. So an attack by another of the molecules, on another bond or on a capping group may be faster. It also left out structures with a further bridge to a metal, which can be much lower. Most of that search ran on a quicker network that we taught to copy the potential, which then refined the lowest. A second search tried more of the waters on each metal, and other ways of sharing them and their protons, at the minima and saddles of the likelier paths, and a third did so again at those that then seemed to decide the barrier. DFT converged those that seemed clearly lower, and ωB97M-V chose among them. B3LYP-D4 binds each of a metal's ligands about 10 kJ/mol more weakly than ωB97M-V. That, and its liking for H₃O⁺, were then allowed for in choosing those forms, the paths and the side wells. All structures are closed shells, so no path by way of radicals, or of the solid's own electrons and holes, was searched.", "structures_and_vibrations": "B3LYP-D4 in PySCF, in a C-PCM continuum of water with SMD's radii (but at least 2 Å for metals), then converged the lowest candidates, followed each saddle downhill to both its ends by relaxations in short steps, and gave the vibrations, by differences of its forces. Its basis is def2-SVP on H to F, and def2-TZVP on heavier atoms without the main groups' f functions, with diffuse functions on N, chalcogens and halogens. Every structure, vibration and energy here is from DFT or beyond. ", "energies": "Final energies are single points by PySCF, in the def2-TZVPD basis with density fitting, in SMD's continuum of water at 25 °C, with SMD18's radii for Br and I and at least 2 Å for each metal. Elements past Kr have def2's scalar-relativistic core potentials, and there is no other relativity, no spin–orbit coupling and no counterpoise correction. The second continuum is C-PCM, with 1.2 times the van der Waals radii (1.32 Å for H, and at least 2.4 Å for metals) and no surface tensions. The values in a vacuum are on the same structures. There most ions with two or more negative charges don't bind their last electrons, which only the basis holds in. CCSD(T) is a composite estimate of its basis limit in a vacuum, with ωB97M-V's solvation energy added: Hartree–Fock in quadruple zeta, MP2's correlation extrapolated from triple and quadruple zeta (both by PySCF), and Psi4's DLPNO-CCSD(T) less its local MP2 in triple zeta, with its normal cut-offs, but for a tight one on pairs and looser ones on triples. The bases are jun-cc-pV(n+d)Z for H, B to F and Al to Cl, cc-pwCVnZ for the d block, and aug-cc-pwCVnZ less its highest diffuse shell for the heavier p block, with core potentials from Cu on. The d block's outer cores and the heavier p block's d shells are correlated, and other cores are frozen. On 14 small reactions of ours, the local approximation was 0.014 eV (0.6% of their mean size) from canonical CCSD(T) on average, and at most 0.04 eV (3%), and bound every complex a little too weakly.", "charges_and_bond_orders": "Charges, Wiberg's bond orders (both in intrinsic atomic orbitals) and frontier levels are ωB97M-V's in SMD. Atoms are numbered by their lines in that point's own structure, and angles are in degrees.", "free_energies": "A free energy adds to each method's energy the zero-point and thermal terms of a rigid rotor and harmonic oscillator, with Grimme's free-rotor entropy for soft modes, at 1 mol/L. Each state is the lowest arrangement that was found for it, with no symmetry number or entropy of conformers, so values are for one bond. Changes of conformer and of hydrogen bonds, the moves of protons away from an intermediate's centre or within the reactants' and products' complexes, and a metal's uptake of water are all taken to be fast.", "barriers_and_rates": "The barrier is the largest rise in free energy along the path, from the separate reactants, their complex, or any intermediate that is reached before that rise's top. B3LYP-D4, with estimated thermal terms, judges which minima off the path are so reached. But where such a minimum seemed deep enough to raise the barrier, and its way in lay within about 30 kJ/mol of that top, ωB97M-V at 25 °C settles it for all methods. Every method's barrier is along the path that is lowest by ωB97M-V, which needn't be its own lowest. Rates are Eyring's, with no tunnelling or recrossing. The continuum is that of pure water at 25 °C at every temperature, which is a rough stand-in for a hot or concentrated bath, and its own entropy is counted in the energy. Bringing molecules together costs a gas's entropy here, so a barrier from the separate reactants probably grows too fast with temperature, by roughly 15 kJ/mol in 100 K, and these rates give no reliable activation energy."}, "known_errors": "These calculations missed their check against measurements, in every method. On 31 measured rates of molecules in water, ωB97M-V's barriers are 13 kJ/mol (17%) off on average, which is over a hundredfold in rate. It orders 49 of 53 clearly different pairs of molecules' rates rightly, but its differences are about as far off as the measured ones are large. Against 19 etch rates of Si, Ge and their compounds, each taken as one site's barrier, it's 27 kJ/mol (30%) off, and orders only 16 of 21 clear pairs rightly, so it doesn't predict selectivities. Its 22 activation energies are 30 kJ/mol (51%) too low on average. No molecule tested an oxidation, fluoride's attack on Si, or any bond of Si or Ge but Si–O, and nothing tested HfO₂, ZrO₂, a low-k film or any III–V compound but AlN. For metals, ωB97M-V's barriers are 15 kJ/mol (29%) too low on average for eight exchanges on dissolved Al and Ga. Against nine etch rates of metals' oxides they are 44 (54%) too low, and order only 8 of 14 clear pairs rightly. Water's own path also runs in such a bath, so a barrier above water's doesn't mean that this etchant slows the step. In our own tests, three new searches in place of the one, with an earlier and less thorough way of following them up, moved 102 barriers by 4 kJ/mol (6%) on average, 13 of them by over 10, and by at most 26. Converging and vibrating the structures again in a triple-zeta basis on every atom moved 21 smaller cases' barriers by 1.2 kJ/mol (1.4%) on average, and by at most 4. The forces leave out the grid's response. Adding it, on a finer grid, moved 34 structures' free energies by 0.3 kJ/mol on average (0.4% of a typical barrier), and by at most 3.", "separate_reactants": {"about": "The zero of every level is the cluster alone at 1 mol/L, and the etchant together with its waters at 1 mol/L, each in the continuum. Its metal has taken up no more water there, so the other levels include any that it then binds.", "cluster": {"centre": "Zr6", "centre's_charge": 2.07, "centre's_neighbours": [{"atoms": "Zr6–O5", "group": "O(Si), which leaves", "length_ang": 1.943, "bond_order": 0.9, "charge": -0.92, "hydrogen_bonds_accepted": 0}, {"atoms": "Zr6–F7", "group": "F", "length_ang": 1.943, "bond_order": 0.76, "charge": -0.54, "hydrogen_bonds_accepted": 0, "angle_from_the_leaving_atom": 109}, {"atoms": "Zr6–F8", "group": "F", "length_ang": 1.942, "bond_order": 0.76, "charge": -0.54, "hydrogen_bonds_accepted": 0, "angle_from_the_leaving_atom": 109}, {"atoms": "Zr6–F9", "group": "F", "length_ang": 1.942, "bond_order": 0.76, "charge": -0.54, "hydrogen_bonds_accepted": 0, "angle_from_the_leaving_atom": 109}], "highest_filled_eV": -11.41, "lowest_empty_eV": 0.428}, "etchant_with_its_waters": {"molecules": "OH⁻ + 3 H₂O", "highest_filled_eV": -9.85}}, "mechanism": "hydrolysis, in which the metal's uptake of water isn't counted as a step of its own", "lowest_path_found": [{"point": "the reactants' complex", "molecules": "SiZrH₆O₆F₃⁻ + 2 H₂O", "free_energy_at_25_C_kJ_per_mol": {"ωB97M-V": -129.9, "PBE0-D3(BJ)": -113.0, "r²SCAN-D4": -126.2, "LC-ωPBE-D3(BJ)": -117.4, "ωB97M-V in C-PCM": -181.7}, "energy_without_thermal_terms_by_ωB97M-V_kJ_per_mol": -212.8, "centre": "Zr6", "centre's_charge": 1.81, "centre's_neighbours": [{"atoms": "Zr6–O5", "group": "O(Si), which leaves", "length_ang": 2.036, "bond_order": 0.7, "charge": -0.98, "hydrogen_bonds_accepted": 0}, {"atoms": "Zr6–F7", "group": "F", "length_ang": 2.034, "bond_order": 0.59, "charge": -0.63, "hydrogen_bonds_accepted": 0, "angle_from_the_leaving_atom": 173}, {"atoms": "Zr6–F8", "group": "F", "length_ang": 2.029, "bond_order": 0.6, "charge": -0.62, "hydrogen_bonds_accepted": 0, "angle_from_the_leaving_atom": 94}, {"atoms": "Zr6–F9", "group": "F", "length_ang": 1.997, "bond_order": 0.67, "charge": -0.59, "hydrogen_bonds_accepted": 0, "angle_from_the_leaving_atom": 94}, {"atoms": "Zr6–O10", "group": "OH", "length_ang": 2.082, "bond_order": 0.65, "charge": -0.87, "hydrogen_bonds_accepted": 1, "angle_from_the_leaving_atom": 90}, {"atoms": "Zr6–O12", "group": "OH₂", "length_ang": 2.311, "bond_order": 0.31, "charge": -0.73, "hydrogen_bonds_accepted": 0, "angle_from_the_leaving_atom": 88}]}, {"point": "saddle 1", "what": "Between the two ends of its descents, Zr6–O5 breaks.", "unstable_mode_per_cm": "86i", "that_mode_mostly_changes": ["O5–Zr6"], "free_energy_at_25_C_kJ_per_mol": {"ωB97M-V": -83.5, "PBE0-D3(BJ)": -73.0, "r²SCAN-D4": -84.7, "LC-ωPBE-D3(BJ)": -73.0, "ωB97M-V in C-PCM": -118.6}, "energy_without_thermal_terms_by_ωB97M-V_kJ_per_mol": -158.0, "centre": "Zr6", "centre's_charge": 1.87, "centre's_neighbours": [{"atoms": "Zr6–O5", "group": "OH(Si), which leaves", "length_ang": 3.26, "bond_order": 0.05, "charge": -0.93, "hydrogen_bonds_accepted": 0}, {"atoms": "Zr6–F7", "group": "F", "length_ang": 2.031, "bond_order": 0.57, "charge": -0.58, "hydrogen_bonds_accepted": 1, "angle_from_the_leaving_atom": 77}, {"atoms": "Zr6–F8", "group": "F", "length_ang": 2.04, "bond_order": 0.56, "charge": -0.6, "hydrogen_bonds_accepted": 1, "angle_from_the_leaving_atom": 84}, {"atoms": "Zr6–F9", "group": "F", "length_ang": 1.998, "bond_order": 0.65, "charge": -0.6, "hydrogen_bonds_accepted": 0, "angle_from_the_leaving_atom": 70}, {"atoms": "Zr6–O10", "group": "OH", "length_ang": 1.971, "bond_order": 0.93, "charge": -0.83, "hydrogen_bonds_accepted": 0, "angle_from_the_leaving_atom": 176}, {"atoms": "Zr6–O12", "group": "OH", "length_ang": 2.053, "bond_order": 0.69, "charge": -0.86, "hydrogen_bonds_accepted": 1, "angle_from_the_leaving_atom": 72}]}, {"point": "the products' complex", "molecules": "ZrH₄O₃F₃⁻ + SiH₄O₄ + H₂O", "free_energy_at_25_C_kJ_per_mol": {"ωB97M-V": -108.3, "PBE0-D3(BJ)": -91.8, "r²SCAN-D4": -106.7, "LC-ωPBE-D3(BJ)": -96.6, "ωB97M-V in C-PCM": -157.3}, "energy_without_thermal_terms_by_ωB97M-V_kJ_per_mol": -185.7, "centre": "Zr6", "centre's_charge": 1.83, "centre's_neighbours": [{"atoms": "Zr6–O5", "group": "OH(Si), which leaves", "length_ang": 4.262, "bond_order": 0, "charge": -0.89, "hydrogen_bonds_accepted": 1}, {"atoms": "Zr6–F7", "group": "F", "length_ang": 1.994, "bond_order": 0.67, "charge": -0.59, "hydrogen_bonds_accepted": 0}, {"atoms": "Zr6–F8", "group": "F", "length_ang": 2.029, "bond_order": 0.61, "charge": -0.62, "hydrogen_bonds_accepted": 0}, {"atoms": "Zr6–F9", "group": "F", "length_ang": 2.059, "bond_order": 0.54, "charge": -0.61, "hydrogen_bonds_accepted": 1}, {"atoms": "Zr6–O10", "group": "OH", "length_ang": 2.077, "bond_order": 0.65, "charge": -0.87, "hydrogen_bonds_accepted": 1}, {"atoms": "Zr6–O12", "group": "OH₂", "length_ang": 2.272, "bond_order": 0.35, "charge": -0.73, "hydrogen_bonds_accepted": 0}, {"atoms": "Zr6–O13", "group": "OH", "length_ang": 2.068, "bond_order": 0.68, "charge": -0.86, "hydrogen_bonds_accepted": 1}]}], "barrier": {"at_25_C_kJ_per_mol": {"ωB97M-V": 46.4, "PBE0-D3(BJ)": 40.0, "r²SCAN-D4": 41.5, "LC-ωPBE-D3(BJ)": 44.5, "ωB97M-V in C-PCM": 63.1}, "range_over_the_methods_kJ_per_mol": 23.1, "that_range_as_percent_of_ωB97M-V's_barrier": 50, "by_ωB97M-V_it_runs": "from the reactants' complex to saddle 1", "its_parts_by_ωB97M-V_kJ_per_mol": {"energy_in_a_vacuum": 16.6, "the_continuum": 38.2, "zero_point_energy": -6.6, "thermal_enthalpy": 0.5, "minus_T_times_entropy": -2.3}, "the_same_rise_by_the_structures'_B3LYP-D4_kJ_per_mol": 51.0}, "rates": [{"celsius": 25, "barrier_by_ωB97M-V_kJ_per_mol": 46.4, "log10_of_the_rate_per_second_with_1_mol_per_L_of_etchant": {"ωB97M-V": 4.7, "PBE0-D3(BJ)": 5.8, "r²SCAN-D4": 5.5, "LC-ωPBE-D3(BJ)": 5.0, "ωB97M-V in C-PCM": 1.7}}, {"celsius": 80, "barrier_by_ωB97M-V_kJ_per_mol": 46.2, "log10_of_the_rate_per_second_with_1_mol_per_L_of_etchant": {"ωB97M-V": 6.0, "PBE0-D3(BJ)": 7.0, "r²SCAN-D4": 6.8, "LC-ωPBE-D3(BJ)": 6.3, "ωB97M-V in C-PCM": 3.6}}], "net_reaction": {"about": "That bond's reaction with the neutral reagent, between separate molecules in the continuum with no explicit water, each at 1 mol/L but for water, which is pure. Against eight measured equilibria, ωB97M-V's net reactions are 28 kJ/mol (109%) too favourable for the four in which HF replaces a borate's OH, and 6 (47%) off on average for the rest.", "smiles": "O + O[Si](O)(O)[O][Zr]([F])([F])[F] >> O[Si](O)(O)O + [OH][Zr]([F])([F])[F]", "free_energy_at_25_C_kJ_per_mol": {"ωB97M-V": 2.9, "PBE0-D3(BJ)": 3.8, "r²SCAN-D4": 1.5, "LC-ωPBE-D3(BJ)": 4.9, "CCSD(T)": 6.6, "ωB97M-V in C-PCM": 1.3}, "energy_without_thermal_terms_by_ωB97M-V_kJ_per_mol": 30.3}, "starts_in_the_search": 12245, "series": ["MF₃–OSi(OH)₃, in which what changes is the element M", "ZrF₃–OSi(OH)₃ with each etchant"], "structures_ang": {"the separate cluster": ["O -0.455 2.127 -0.465", "Si -0.181 0.593 -0.975", "O -1.455 -0.042 -1.780", "O 1.003 0.496 -2.099", "O 0.182 -0.232 0.372", "Zr 0.445 -1.350 1.939", "F 2.032 -2.439 1.675", "F 0.681 -0.204 3.490", "F -1.121 -2.474 2.174", "H -0.705 2.794 -1.123", "H -2.318 -0.069 -1.340", "H 1.893 0.799 -1.866"], "the reactants' complex": ["O 1.746 -1.513 -1.432", "Si 1.730 0.118 -1.233", "O 0.712 0.840 -2.312", "O 3.259 0.555 -1.655", "O 1.337 0.526 0.270", "Zr 0.311 0.844 2.000", "F -0.915 1.124 3.599", "F 0.584 2.855 1.950", "F 1.888 0.501 3.176", "O -0.476 -1.079 1.881", "O -1.802 -0.028 -1.486", "O -1.516 1.449 0.721", "O -0.695 -2.258 -0.443", "H 0.923 -1.956 -1.113", "H -0.241 0.651 -2.161", "H 3.501 1.488 -1.573", "H -1.180 -1.353 2.487", "H -2.646 -0.088 -1.958", "H -1.567 -0.948 -1.198", "H -1.560 2.384 0.464", "H -1.691 0.922 -0.108", "H -0.636 -1.885 0.494", "H -1.067 -3.148 -0.369"], "saddle 1": ["O 1.051 1.620 1.270", "Si 1.822 1.073 -0.059", "O 3.020 0.015 0.267", "O 2.518 2.411 -0.716", "O 0.761 0.332 -1.063", "Zr -1.799 -1.068 0.391", "F -0.228 -1.786 1.461", "F -2.878 0.016 -0.958", "F -1.173 -2.182 -1.144", "O -3.273 -2.048 1.259", "O -1.230 1.736 -2.217", "O -1.430 0.707 1.354", "O 2.255 -2.516 0.779", "H 0.110 1.292 1.375", "H 2.774 -0.932 0.446", "H 3.168 2.278 -1.422", "H -3.815 -1.754 2.006", "H 2.211 -3.041 -0.035", "H -1.312 2.620 -1.829", "H -1.953 1.209 -1.809", "H -1.974 1.474 1.116", "H 0.059 0.887 -1.495", "H 1.317 -2.344 1.023"], "the products' complex": ["O -1.544 1.834 0.419", "Si -2.129 0.607 1.307", "O -3.610 0.970 1.900", "O -1.232 0.235 2.610", "O -2.194 -0.686 0.261", "Zr 2.033 -0.175 0.083", "F 3.670 0.714 0.792", "F 2.954 -1.982 0.093", "F 2.636 -0.006 -1.878", "O 1.024 1.640 0.043", "O 0.557 -0.401 -3.541", "O 0.221 -1.081 -0.948", "O 1.091 -0.709 1.845", "H -0.548 1.809 0.234", "H -4.302 1.250 1.283", "H -0.317 -0.130 2.387", "H 1.460 2.498 0.143", "H 1.450 -0.209 -3.179", "H 0.686 -1.133 -4.164", "H -0.679 -0.989 -0.549", "H 0.144 -0.912 -1.921", "H -2.532 -1.528 0.605", "H 1.160 -1.617 2.175"]}, "run_times": ["search by a learned potential (OrbMol-v2) plus a model of solvation, 6 runs (11 to 23 atoms): 111 to 1,165 s each on 16 vCPUs (AMD EPYC).", "convergence of saddles, with the descents to their ends, by B3LYP-D4 in C-PCM water, in PySCF, 2 runs (23 atoms): 614 to 713 s each on 8 vCPUs (AMD EPYC, Intel Xeon).", "relaxation of the lowest candidates by B3LYP-D4 in C-PCM water, in PySCF, 3 runs (12 to 23 atoms): 402 to 567 s each on 8 vCPUs (AMD EPYC, Intel Xeon).", "vibrations by B3LYP-D4 in C-PCM water, in PySCF, 5 runs (12 to 23 atoms): 112 to 1,028 s each on 16 vCPUs (AMD EPYC, Intel Xeon).", "def2-TZVPD single points in PySCF, in four functionals in SMD water, and in ωB97M-V also in C-PCM and a vacuum, 9 runs (3 to 23 atoms): 18 to 1,221 s each on 4 vCPUs (AMD EPYC, Intel Xeon).", "relaxation of the lowest candidates by B3LYP-D4 in C-PCM water, in PySCF, 4 runs (3 to 11 atoms): 17 to 108 s each on 4 vCPUs (AMD EPYC).", "vibrations by B3LYP-D4 in C-PCM water, in PySCF, 4 runs (3 to 11 atoms): 7 to 101 s each on 4 vCPUs (AMD EPYC).", "search by a learned potential (OrbMol-v2) plus a model of solvation, 3 runs (3 to 9 atoms): 10 to 208 s each on 4 vCPUs (AMD EPYC)."]}